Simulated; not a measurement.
{"formula": "Sr3Mn2TaO9", "space_group": "P-3m1", "property": "magnetic ground state among collinear orders", "method": {"name": "r²SCAN+U (U = 1.7 eV on Mn)", "program": "dft", "known_error": "On oxides and halides with a U in our tests, it told rightly whether a magnet has a net moment or is an antiferromagnet in 158 of 184, missed measured ordered moments by 0.3 μB on average, and gave an order to 10 of 11 that really have none. Its competing phases and elements may have used one too. Put on one zero, their energies agreed within 0.13 meV per atom in nine of ten, but about one magnetic run in fifty ended in another state."}, "notes": ["The moments are spins alone, and a site's is that within a sphere whose radius is about 0.4 of its atom's shortest bond.", "A label such as O1 counts that element's sites, in the structure's order.", "The values with spin–orbit coupling rest on a further run, with no atom moved and the spins started along c. All the others leave it out.", "In our tests on oxides, the gap in r²SCAN with a U missed measured ones by 0.5 eV on average, and was about as often too wide as too narrow."], "caution": "Some of these results are doubtful; see the notes after them.", "values": {"magnetic_order": "antiferromagnetic", "kind_of_order_is_decided_in_this_method": true, "net_moment_μB_per_formula_unit": 0.0, "site_moments_μB": {"Mn": [2.99, -2.99], "O1": [0.08, -0.08, 0.0]}, "with_spin_orbit": {"sizes_of_spin_moments_μB": {"Mn": 2.99}}, "without_it_on_the_same_k_points": {"sizes_of_spin_moments_μB": {"Mn": 2.99}}, "list_of_orders": [{"order": "parallel spins", "energy_meV_per_magnetic_atom": 0}, {"order": "spins opposed in 1/3 of the Mn–Mn pairs at 3.86 Å, 2/3 at 5.61 Å and all at 6.74 Å", "energy_meV_per_magnetic_atom": 32}, {"order": "spins opposed in none of the Mn–Mn pairs at 3.86 Å, all at 5.61 Å and none at 6.74 Å", "energy_meV_per_magnetic_atom": 32}, {"order": "spins opposed in 1/3 of the Mn–Mn pairs at 3.86 Å, 1/3 at 5.61 Å and 2/3 at 6.74 Å", "energy_meV_per_magnetic_atom": 39}, {"order": "the ground state's order (spins opposed in 2/3 of the Mn–Mn pairs at 3.86 Å, 2/3 at 5.61 Å and none at 6.74 Å)", "energy_meV_per_magnetic_atom": 68}, {"order": "spins opposed in all of the Mn–Mn pairs at 3.86 Å, all at 5.61 Å and all at 6.74 Å", "energy_meV_per_magnetic_atom": 286}]}, "structure": {"cell": {"a": 5.527, "c": 6.793}, "sites": [["Sr", "1a", 0, 0, 0], ["Sr", "2d", "1/3", "2/3", 0.3197], ["Mn", "2d", "1/3", "2/3", 0.8409], ["Ta", "1b", 0, 0, 0.5], ["O", "3e", 0.5, 0, 0], ["O", "6i", 0.1676, 0.8324, 0.6683]], "relaxed_in": "r²SCAN+U (U = 1.7 eV on Mn)", "starting_structure": "a calculated one from the Alexandria database"}, "ground_state": {"method": "r²SCAN+U", "program": "dft", "energy_above_hull_meV_per_atom": 0}, "notes_on_the_results": {"notes": ["By their coarse meshes of k-points, the list's energies can be several meV off.", "Spins are opposed in 2/3 of the Mn–Mn pairs at 3.85 Å and in 2/3 at 5.53 Å. The spins form alternating (102) layers, 2.8 Å apart. The pairs that O bridges at over 140° are Mn–O–Mn at 3.85 Å (180°), 2/3 opposed.", "This is the lowest state found from 11 collinear starts. The list's distances and energies, per Mn, are from rougher runs with fewer k-points, on the structure to which parallel spins first relaxed. With the two compared states relaxed and with the full k-points, this state lies 11.1 meV per Mn below parallel spins. The list leaves out further states, from +58 up. In the list, the states at 0, +32, +39 and +286 are metals.", "Parallel spins gain 10.8 meV per Mn when they are relaxed from bonds that are long and short in turn from ion to ion, which the starting structure's symmetry forbids. That shifts atoms by up to 0.17 Å, and the gain includes any tilts or other moves that come with it. The comparison of the orders is with that state, and so holds a change of structure, and perhaps of the orbitals' filling, that the list's differences don't.", "In its magnetic order, a distortion strains the crystal by up to 2.6% and shifts atoms by up to 0.06 Å, which is averaged out in the structure that is given. Before that averaging, Mn has 6 O at 1.90 to 2.08 Å."]}}